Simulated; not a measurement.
{"formula": "Ag2AsOF5", "space_group": "Imm2", "property": "piezoelectric response", "method": {"name": "r²SCAN, from the Berry phases and stresses of strained cells, the Born charges and the vibrations at Γ, at 0 K", "program": "dft", "known_error": "In our tests of r²SCAN on three crystals like wurtzite, d₃₃ was 2 to 20% from the measured one, and a soft crystal's coefficients, or those whose electrons' and atoms' parts largely cancel, can be much further off."}, "notes": ["The remaining notes are on the crystal's structure and ground state.", "r²SCAN puts Cu's and Ag's filled d levels too high, so such a compound's gap is typically 1 to 2 eV too narrow, and can close."], "caution": "Some of these results are doubtful; see the notes after them.", "values": {"largest_longitudinal_e_C_per_m2": null, "largest_longitudinal_d_pC_per_N": null, "largest_shear_d_pC_per_N": null, "size_of_hydrostatic_d_pC_per_N": null, "largest_longitudinal_g_mV_m_per_N": null, "largest_thickness_coupling_k2_percent": null, "largest_shear_thickness_coupling_k2_percent": null, "largest_clamped_film_e31f_C_per_m2": null, "largest_harvesting_figure_GPa": null, "e_C_per_m2": null, "d_pC_per_N": null}, "structure": {"cell": {"a": 6.196, "b": 7.875, "c": 6.275}, "sites": [["Ag", "4d", 0, 0.2426, 0], ["As", "2a", 0, 0, 0.4384], ["O", "2a", 0, 0, 0.1694], ["F", "2a", 0, 0, 0.7221], ["F", "4c", 0.2908, 0, 0.4627], ["F", "4d", 0, 0.224, 0.4628]], "relaxed_in": "r²SCAN", "starting_structure": "a calculated one, made by putting other elements into a structure from the Materials Project or the Crystallography Open Database and relaxing it with the learned potential PET-OMat"}, "ground_state": {"method": "r²SCAN", "program": "dft", "energy_above_hull_meV_per_atom": 66, "magnetic_order": "none"}, "notes_on_the_results": {"notes": ["No reliable coefficients were found. A vibration at Γ is imaginary, at 53i cm⁻¹, so in r²SCAN the crystal would distort, unless zero-point motion or heat holds it. The response to a strain is given only at a minimum. That vibration's kinetic energy is 80% F and 20% O. Moving the atoms along the vibration at 53i cm⁻¹ would lower the space group to Cm."]}, "run_times": {"this_property": ["r²SCAN DFPT Γ-point phonons, permittivity and Born charges with their ground state (9 atoms, 108 k-points, further k-points of its own for the field's response): 21 s on 16 vCPUs (AMD EPYC)."]}}